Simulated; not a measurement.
{"formula": "Ca5(PO4)3F", "space_group": "P6_3/m", "property": "Seebeck coefficient against doping and temperature", "of": {"carriers": "holes"}, "method": {"name": "Boltzmann equation at a constant relaxation time, on HSE06's bands with spin–orbit coupling, as our own script fitted them to its levels and r²SCAN's", "program": "The DFT code and BoltzTraP2 26.3.1", "known_error": "In our only tests with gaps over 1 eV in r²SCAN, on three oxides and TiCoSb, whose gaps reach 2.2 eV, it fell short of all 14 measured coefficients, typically by a third. Our checks add no k-points between the lines that a note describes, so a value can occasionally be off by several times what they show, above all where many bands cross near an edge, as in a supercell."}, "notes": ["Each mass is that of one parabolic band with as many holes and the same conductivity or Seebeck coefficient.", "The values without an axis are for grains of all orientations side by side.", "While one sign of carrier conducts, the coefficient depends on how the relaxation time changes with energy, and not on its length. The second set of values has scattering in proportion to the density of states, which in doped crystals missed measurements by more, nearly always falling short, and sometimes had the wrong sign.", "Doping only moves the Fermi level in the static crystal's bands, which is crude at 10²¹ per cm³. Phonon drag and polarons are left out, and whether the crystal can be so doped or so heated isn't calculated.", "The remaining notes are on the crystal's structure and ground state.", "The gap in r²SCAN is typically 20 to 30% too narrow, by our tests."], "caution": "Some of these results are doubtful; see the notes after them.", "values": {"net_doping_per_cm3": [1e+18, 1e+19, 1e+20, 1e+21], "seebeck_coefficient_microvolt_per_K": {"300 K": [740, 541, 343, 153], "600 K": [812, 614, 416, 220], "900 K": [850, 651, 453, 256]}, "seebeck_coefficient_with_scattering_by_density_of_states_microvolt_per_K": {"300 K": [717, 519, 321, 130], "600 K": [808, 609, 411, 220], "900 K": [848, 650, 452, 256]}, "seebeck_coefficient_by_axis_microvolt_per_K": {"a": {"300 K": [739, 541, 344, 162], "600 K": [821, 622, 424, 230], "900 K": [857, 659, 460, 263]}, "c": {"300 K": [740, 542, 343, 145], "600 K": [804, 605, 407, 211], "900 K": [842, 644, 446, 248]}}, "conductivity_over_relaxation_time_1e18_per_ohm_m_s": {"300 K": [0.0026, 0.026, 0.26, 2.2], "600 K": [0.0017, 0.017, 0.16, 1.5], "900 K": [0.0013, 0.013, 0.13, 1.2]}, "conductivity_over_relaxation_time_by_axis_1e18_per_ohm_m_s": {"a": {"300 K": [0.0019, 0.019, 0.18, 1.5], "600 K": [0.0012, 0.012, 0.12, 1.1], "900 K": [0.001, 0.01, 0.1, 0.96]}, "c": {"300 K": [0.0042, 0.042, 0.41, 3.5], "600 K": [0.0025, 0.025, 0.25, 2.3], "900 K": [0.0019, 0.019, 0.19, 1.8]}}, "fermi_level_below_the_valence_band_top_eV": {"300 K": [-0.18, -0.12, -0.06, 0.01], "600 K": [-0.4, -0.29, -0.17, -0.04], "900 K": [-0.64, -0.47, -0.29, -0.1]}, "conductivity_mass_in_electron_masses": {"300 K": [11, 11, 11, 13], "600 K": [17, 17, 17, 19], "900 K": [22, 22, 22, 23]}, "seebeck_mass_in_electron_masses": {"300 K": [6.7, 6.7, 6.7, 6.3], "600 K": [5.9, 5.9, 5.9, 5.7], "900 K": [5.3, 5.3, 5.2, 5.1]}, "highest_power_factor_over_relaxation_time_1e10_W_per_m_K2_s": {"300 K": 5.2, "600 K": 7.4, "900 K": 8.1}, "doping_at_that_power_factor_per_cm3": {"300 K": 7e+20, "600 K": 1e+21, "900 K": 1e+21}, "seebeck_coefficient_at_that_power_factor_microvolt_per_K": {"300 K": 183, "600 K": 220, "900 K": 256}, "gap_of_these_bands_eV": 7.48}, "structure": {"cell": {"a": 9.365, "c": 6.869}, "sites": [["Ca", "4f", "1/3", "2/3", 0.0009], ["Ca", "6h", 0.0053, 0.2478, 0.25], ["P", "6h", 0.3986, 0.3686, 0.25], ["O", "6h", 0.1576, 0.6727, 0.25], ["O", "6h", 0.5333, 0.1225, 0.25], ["O", "12i", 0.0856, 0.3415, 0.5696], ["F", "2a", 0, 0, 0.25]], "relaxed_in": "r²SCAN", "starting_structure": "a measured one from the Crystallography Open Database"}, "ground_state": {"method": "r²SCAN", "program": "dft", "energy_above_hull_meV_per_atom": 0, "magnetic_order": "none"}, "notes_on_the_results": {"notes": ["The holes are so heavy that they may hop rather than move in bands, which the calculation assumes.", "The bands are r²SCAN's, corrected by a fit to HSE06's own levels at 31 k-points. Near the edges the fit misses a point that is left out of it by about 1 meV, on average.", "The bands have a gap of 7.48 eV, against a gap of 6.41 eV in r²SCAN with spin–orbit coupling.", "Within 0.3 eV of their top, the valence bands have maxima at a point near k = (0.19, 0.12, 0) (one valley), at Γ (one valley, 0.05 eV lower), at M (one valley, 0.06 eV lower), at Γ (one valley, 0.07 eV lower) and further off at other points. Here k is in the reciprocal axes of the conventional cell. Valleys with a barrier of under 15 meV between them count as one. Where two bands cross, the interpolation can make the crossing look like a valley.", "The sums count the calculated bands' states within 1.2 eV of the band edges, with BoltzTraP2's limit on the Fermi function's argument (fd._FD_XMAX) set to 60. For the second set, our script finds the mean squared velocity at each energy in bins of 0.005 meV, on up to eight randomly shifted k-meshes.", "BoltzTraP2 interpolated the bands from 129 k-points that symmetry leaves distinct, and misses further points near the edges by about 1 meV. The crystal's lattice planes lie up to 8.1 Å apart, so each k-point near a band edge was put on a line of 16 across the zone, at right angles to those planes. As a check, the sums were repeated with lines of half as many, with other random shifts. That changes the given tables of Seebeck coefficients and conductivities by 3% or less, with a coefficient's size taken as at least 86 μV/K and at most 500.", "The highest power factor is sought among the dopings of 10¹⁷ to 10²¹ per cm³ that give the coefficient the carriers' own sign, and leave the Fermi level within 0.5 eV of the gap. At 600 and 900 K it is still rising at one of those limits."]}, "run_times": {"this_property": ["r²SCAN+SOC single point with band energies, 4 runs (42 atoms, 36 k-points): from 31 s (bands at 4 k-points) to 2.1 min (bands at 43 k-points) on 16 vCPUs (Intel Xeon), summing to 5.1 min.", "Gaussian-process model of a hybrid's correction to the bands, 3 runs: 1 s each on 4 vCPUs (AMD EPYC), summing to 3 s.", "HSE06+SOC single point with band energies, 5 runs (42 atoms, 12 k-points, light settings): from 7.8 min (bands at 4 k-points) to 12 min (bands at 6 k-points) on 8 vCPUs (Intel Xeon), summing to 51 min.", "r²SCAN+SOC single point with band energies, 2 runs (42 atoms, 36 k-points, bands at 52 k-points): 3.0 to 7.8 min each on 16 vCPUs (Intel Xeon).", "BoltzTraP2, band interpolation and Boltzmann transport, 2 runs (42 atoms, 21 bands): 25 s (129 irreducible k-points) and 26 s (57 irreducible k-points) on 4 vCPUs (AMD EPYC).", "BoltzTraP2, band interpolation and search for valleys (42 atoms, 21 bands, 31 irreducible k-points): 2 s on 4 vCPUs (AMD EPYC).", "Together these used 11 vCPU-hours."]}}